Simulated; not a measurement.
{"formula": "BaSr2O3", "space_group": "Immm", "property": "point defect", "of": {"defect": "Cl on O's site", "site": ["O", "4j", 0.5, 0, 0.1783]}, "method": {"name": "r²SCAN supercell at one k-point, searched from several starting structures in PBEsol, relaxed in VASP, given its energies by single points in our DFT code, corrected for its size, and set against HSE06's band edges", "program": "VASP 6.6.1 for the supercells' structures, with our DFT code for their energies, our DFT code for the band edges and the permittivity, and pydefect 0.10.1 for the correction", "known_error": "Twenty donors' levels were 0.15 eV from measured ones on average, but the seven deeper than 0.1 eV were 0.4 off and the worst 1.4; formation energies were 0.5 eV off for Schottky and Frenkel pairs, nearly all in halides, and a like calculation of neutral oxygen vacancies was 0.8 eV off. All those tests but the oxygen vacancies' had VASP's energies for the supercells, and not our DFT code's. The cells weren't relaxed again in our DFT code, which would usually change the energies only slightly."}, "notes": ["Charges from +1 to −1 were calculated, in a supercell of 54 atoms whose images lie 11.2 Å apart. There, at one mean-value k-point, away from Γ, VASP relaxed eleven defect structures with PBEsol, and then, with r²SCAN, the best at each charge that the defect held. A relaxation stops, often at its first step in the second functional, once it is predicted to gain under 4 meV more in the first or 8 meV in the second, and that gain is counted. One that runs out of steps may have up to 50 meV left. The size correction (after Kumagai and Oba) uses a static permittivity of 24 to 33 by axis. Of two sites it is on the one that is lowest at a charge of +1, by 0.07 eV in PBEsol. Its other charges were started only there, and on another site its levels may differ.", "The remaining notes are on the crystal's structure and ground state.", "The gap in r²SCAN is typically 20 to 30% too narrow, by our tests."], "caution": "Some of these results are doubtful; see the notes after them.", "structure": {"cell": {"a": 3.726, "b": 5.301, "c": 11.267}, "sites": [["Ba", "2a", 0, 0, 0], ["Sr", "4i", 0, 0, 0.3316], ["O", "2d", 0.5, 0, 0.5], ["O", "4j", 0.5, 0, 0.1783]], "relaxed_in": "r²SCAN", "starting_structure": "a calculated one from the Alexandria database"}, "values": {"host_band_gap_eV": 3.92, "stable_charges": [1, 0], "further_charges_may_be_stable": true, "transition_levels": [{"charges": "+1/0", "above_valence_band_eV": 3.92, "below_conduction_band_eV": 0.01, "kind": "shallow donor"}], "formation_energy_with_fermi_level_at_valence_band_top_eV": {"+1": -1.88, "0": 2.04}, "formation_energy_with_fermi_level_in_mid_gap_eV": 0.09, "growth_for_these_energies": {"favours_the_defect": "most", "chemical_potentials_from_elements_at_0_K_eV": {"Cl": -4.55, "O": -5.46}, "in_equilibrium_with": ["the phases into which the crystal would decompose, in its place", "solid BaO from the Materials Project", "solid Ba₂O from our own calculations", "solid Ba₂OCl₂ (structure by analogy)"]}}, "ground_state": {"method": "r²SCAN", "program": "our DFT code", "energy_above_hull_meV_per_atom": 25, "magnetic_order": "none"}, "notes_on_the_results": {"notes": ["Aligned by the mean electrostatic potential, HSE06's valence-band top lies 0.75 eV below r²SCAN's, and its conduction-band bottom 0.34 eV above r²SCAN's, whose gap is 2.84 eV with the supercell's settings. Unless it is said below, a deep level stays put while those edges move, so its depth changes by that edge's shift.", "The formation energies and levels are from single points in our DFT code with r²SCAN, at the same k-point, on the structures that VASP relaxed: the perfect cell's and the defect's at a charge of +1. The elements' energies are our DFT code's too, as the chemical potentials are. The structures, the spins, the orbitals that decide which states count and the band masses are VASP's. So are r²SCAN's own gap and band edges above.", "The level (+1/0) is shallow: no deeper state of its electron was found by a search that began in PBEsol, and a hydrogen-like model with a calculated band mass of 0.5 free-electron masses binds it by under 0.01 eV.", "At a charge of +1, it has 4 Sr at 2.77 to 2.85 Å and 2 Ba at 2.98 Å, where O had 4 Sr at 2.54 to 2.65 Å and 2 Ba at 2.74 Å.", "These energies put the crystal 25 meV per atom above its competing phases of other formulas, which is within the functional's error, so it is taken as level with them, which narrows the chemical potentials' range or fixes them.", "At a charge of −1 the extra electrons spread widely from each of the search's usual starting structures that settled in PBEsol, whose conduction band lies too low. So four distorted starting structures were relaxed again at a k-point where that band lies 0.28 eV higher. None gave a settled structure with those electrons localised in the gap. A DX centre isn't ruled out.", "Cl₂ and O₂ are taken as no richer than at 1000 K and 1 bar, and all else is at 0 K. With the Fermi level less than 1.88 eV above the valence-band top its energy is below zero, so it would form until it had pushed the Fermi level back.", "Only the nearest neighbours are listed, so longer bonds may be left out. HSE06 often makes so wide a gap too narrow, by a few tenths of an eV or, in the widest, by over 2 eV, so levels may lie further from one edge or both than is given, and one just inside the true gap may be missed. The edges' error also passes into the formation energies of charged states, and of those with a shallow or localised carrier.", "Another form of this crystal is 4 meV per atom lower, so this one may be unstable to a distortion that this supercell can't hold."]}, "run_times": {"this_property": ["Our DFT code, r²SCAN single point (6 atoms, 72 k-points): 7 s on 4 vCPUs (AMD EPYC).", "Our DFT code, HSE06 single point with band energies (6 atoms, 72 k-points, bands at 1 k-point): 9 s on 16 vCPUs (AMD EPYC).", "Our DFT code, r²SCAN single point with band energies (6 atoms, 243 k-points, bands at 4 k-points): 8 s on 4 vCPUs (AMD EPYC).", "Our DFT code, r²SCAN DFPT Γ-point phonons, permittivity and Born charges with their ground state (6 atoms, 135 k-points, further k-points of its own for the field's response): 19 s on 16 vCPUs (AMD EPYC).", "pydefect, finite-size charge corrections, 10 runs: 2 to 3 s each on 4 vCPUs (AMD EPYC), summing to 26 s.", "Our DFT code, r²SCAN single point, 2 runs (54 atoms, 1 k-point): 20 s and 35 s (charged cell) on 4 vCPUs (Intel Xeon).", "Its runs, timed or not, include those on the perfect crystal, and any on an element, but not those behind its hull of competing phases."]}}